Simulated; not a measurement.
{"formula": "TiMn2Rh3", "space_group": "P4/mmm", "property": "magnetic ground state among collinear orders", "method": {"name": "r²SCAN", "program": "dft", "known_error": "On metals of V to Ni other than oxides and halides in our tests, it told rightly whether a magnet has a net moment or is an antiferromagnet in 82 of 96, made strong magnets' net moments 14% too large on average, and gave moments to 13 of 22 that have no magnetic order. Its competing phases and elements may have used any of our builds. Put on one zero, their energies agreed within 0.13 meV per atom in nine of ten, but about one magnetic run in fifty ended in another state."}, "notes": ["The moments are spins alone, and a site's is that within a sphere whose radius is about 0.4 of its atom's shortest bond.", "A label such as Rh1 counts that element's sites, in the structure's order.", "Plain r²SCAN's moments in the antiferromagnetic metals that we tested were about right where the measured ones are large, but 1 to 2 μB too high where those are about 2 μB or less. Plain r²SCAN also gives moments, small or large, to many metals that have no magnetic order.", "r²SCAN's large moments on Mn made several metals' volumes over 5% too large in our tests."], "caution": "Some of these results are doubtful; see the notes after them.", "structure": {"cell": {"a": 3.086, "c": 9.024}, "sites": [["Ti", "1a", 0, 0, 0], ["Mn", "2g", 0, 0, 0.3381], ["Rh", "1d", 0.5, 0.5, 0.5], ["Rh", "2h", 0.5, 0.5, 0.1603]], "relaxed_in": "r²SCAN", "starting_structure": "a calculated one from the Alexandria database"}, "values": {"magnetic_order": "antiferromagnetic", "kind_of_order_is_decided_in_this_method": true, "net_moment_μB_per_formula_unit": 0.0, "site_moments_μB": {"Mn": [3.95, -3.95], "Rh1": [0.59, -0.59], "Rh2": [0.44, -0.44]}, "list_of_orders": [{"order": "the ground state's order (spins opposed in none of the Mn–Mn pairs at 2.93 Å, none at 3.08 Å and 1/5 at 6.15 Å)", "energy_meV_per_magnetic_atom": -5.9}, {"order": "parallel spins", "energy_meV_per_magnetic_atom": 0}, {"order": "spins opposed in all of the Mn–Mn pairs at 2.93 Å, none at 3.08 Å and 1/5 at 6.15 Å", "energy_meV_per_magnetic_atom": 34}, {"order": "spins opposed in none of the Mn–Mn pairs at 2.93 Å, 1/4 at 3.08 Å and 2/5 at 6.15 Å", "energy_meV_per_magnetic_atom": 45}]}, "ground_state": {"method": "r²SCAN", "program": "dft", "energy_above_hull_meV_per_atom": 26}, "notes_on_the_results": {"notes": ["By their coarse meshes of k-points, the list's energies can be several meV off.", "The crystal lies 26 meV per atom above another structure of this formula, one built by analogy with a form of TiRh₃In₂, in space group Cmmm.", "Spins are parallel out to 5.25 Å, and opposed in all of the Mn–Mn pairs at 6.10 Å and in none at 6.17 Å. The spins form (001) layers 2.9 to 6.1 Å apart, two up and two down.", "This is the lowest state found from 14 collinear starts. The list's distances and energies, per Mn, are from rougher runs with fewer k-points, on the structure relaxed from parallel spins. With the two compared states relaxed and with the full k-points, this state lies 7.7 meV per Mn below parallel spins. The list leaves out further states, from +48 up."]}}